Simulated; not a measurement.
{"formula": "Ba4LaTa3O12", "space_group": "Im-3m", "property": "plasma frequency and Fermi velocity", "method": {"name": "r²SCAN", "program": "The DFT code and BoltzTraP2 26.3.1", "known_error": "In our tests on 28 metals, its plasma frequencies missed the measured ones by 13% in the median and were mostly too high, most of all in the magnets Fe and FeSn, at 1.7 and 2.6 times the measured."}, "notes": ["BoltzTraP2 interpolated the bands from 35 irreducible k-points. The sums over the Fermi surface are at 300 K, without spin–orbit coupling. The plasma frequency is Drude's, unscreened. All electrons are taken to have one mean free path λ, which isn't calculated. Correlations that make electrons heavier are left out."], "structure": {"cell": {"a": 8.447}, "sites": [["Ba", "8c", 0.25, 0.25, 0.25], ["La", "2a", 0, 0, 0], ["Ta", "6b", 0, 0.5, 0.5], ["O", "12d", 0.25, 0, 0.5], ["O", "12e", 0.2712, 0, 0]], "relaxed_in": "r²SCAN", "starting_structure": "a calculated one from the Alexandria database"}, "values": {"plasma_frequency_eV": 2.99, "rms_fermi_velocity_1e5_m_per_s": 4.28, "resistivity_times_mean_free_path_1e-16_ohm_m2": 24.0}, "ground_state": {"method": "r²SCAN", "program": "dft", "energy_above_hull_meV_per_atom": 100, "magnetic_order": "none"}, "notes_on_the_results": {"notes": ["On their own k-mesh, these sums have 0.28 states per eV and atom at the Fermi level.", "The remaining notes are on the crystal's structure and ground state.", "The ground state's Fermi level lies about 0.6 eV above a gap of about 3.4 eV, with 2 electrons between them for every 20 atoms."]}, "run_times": {"this_property": ["r²SCAN single point with band energies, 3 runs (20 atoms, 6×6×6 k-mesh): from 6 s (bands at 20 k-points) to 32 s (bands at 320 k-points) on 16 vCPUs (Intel Xeon), summing to 53 s.", "BoltzTraP2, band interpolation and Boltzmann transport, 2 runs (20 atoms, 3 bands): 3 s (20 irreducible k-points) and 3 s (35 irreducible k-points) on 4 vCPUs (AMD EPYC).", "Together these used 15 vCPU-minutes."]}}